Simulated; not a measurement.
{"formula": "K2CdHfS4", "space_group": "P2/m", "property": "refractive index and optical absorption", "method": {"name": "r²SCAN by independent particles, moved to HSE06's gap, without excitons, local fields, phonons or spin–orbit coupling", "program": "dft", "known_error": "In our tests on 54 crystals with direct gaps over 1.2 eV, it missed the refractive index measured below the gap by 3% on average, while Abbe numbers were about a quarter too high, and absorption near the edge was often only half the measured."}, "notes": ["The onsets share the error of HSE06's gap. In our tests on 150 semiconductors to which it gave 1 to 4 eV, HSE06 missed the measured gap by 0.3 eV on average, and was up to about 1 eV too narrow in ionic ones.", "Coordinates of k are in the reciprocal axes of the conventional cell.", "The remaining notes are on the crystal's structure and ground state.", "The gap in r²SCAN is typically 20 to 30% too narrow, by our tests."], "caution": "Some of these results are doubtful; see the notes after them.", "structure": {"cell": {"a": 6.882, "b": 3.843, "c": 7.6, "beta": 108.13}, "sites": [["K", "1a", 0, 0, 0], ["K", "1e", 0.5, 0.5, 0], ["Cd", "1f", 0, 0.5, 0.5], ["Hf", "1g", 0.5, 0, 0.5], ["S", "2m", 0.2484, 0, 0.6895], ["S", "2n", 0.2901, 0.5, 0.2996]], "relaxed_in": "r²SCAN", "starting_structure": "a calculated one from the Alexandria database"}, "values": {"refractive_index_at_long_wavelengths": 2.34, "electronic_permittivity": 5.47, "refractive_index_at_589_nm": 2.55, "refractive_index_at_589_nm_by_polarisation": {"nearly perpendicular to the ab plane": 2.31, "at 3° from a": 2.6, "along b": 2.72}, "birefringence_at_long_wavelengths": 0.209, "birefringence_at_589_nm": 0.416, "abbe_number": null, "onset_of_direct_absorption_at_1_per_μm_eV": 2.12, "onset_above_band_gap_eV": 0.19, "onset_of_direct_absorption_at_10_per_μm_eV": 3.29, "direct_absorption_at_589_nm_per_μm": 0.89, "efficiency_of_an_ideal_solar_cell_0.5_μm_thick_by_direct_absorption_percent": 12.5}, "ground_state": {"method": "r²SCAN", "program": "dft", "energy_above_hull_meV_per_atom": 21, "magnetic_order": "none"}, "notes_on_the_results": {"notes": ["Every transition is moved up by 0.55 eV, which makes the least direct gap 2.05 eV, as in HSE06. The band gap in HSE06 is 1.92 eV, and without phonons nothing is absorbed between the two.", "The transition across r²SCAN's least direct gap, at the zone-boundary point k = (0.5, 0, −0.5), is weak: its Kane energy 2|p|²/m is 0.18 eV, as a mean over polarisations. The first transition at that point whose mean Kane energy is 1 eV or more lies 1.40 eV higher.", "Some polarisation reaches 1 per μm at 2.06 eV, and at 3.20 eV all of them do, a spread of 1.14 eV. The first polarisation lies along b and the last along c, 90° apart. In between, the strongest absorption falls back to 1.2 per μm, at 2.56 eV.", "Up to 9 eV, the mean ε₂, smoothed by 0.1 eV, has peaks of 6.9 at 4.0 eV and 8.0 at 6.9 eV.", "Light of 589 nm lies above the direct gap, so the index there is the real part of a complex one, which we haven't tested and which can change fast with the wavelength. The mean index rises by 0.1350 from 656 to 486 nm, for an Abbe number of 11.5, which doesn't count, since the crystal absorbs at or near those wavelengths.", "Sunlight (AM1.5G) offers 16.4 mA/cm² above the band gap of 1.92 eV, of which a film 500 nm thick on a mirror, with no reflection at its front, absorbs 8.5 by direct transitions. With only the radiative loss of a perfect absorber with that gap, a film's efficiency would be 12.5%."]}, "run_times": {"this_property": ["HSE06 single point with band energies (8 atoms, 80 k-points, bands at 7 k-points): 31 s on 16 vCPUs (Intel Xeon).", "r²SCAN single point with independent-particle optics (8 atoms, 96 k-points, 48-point k-mesh for the optics, 85 bands, k·p interpolation between the k-points): 77 s on 4 vCPUs (Intel Xeon).", "r²SCAN single point with independent-particle optics (8 atoms, 96 k-points, 1 k-point for the optics, 18 empty bands): 27 s on 4 vCPUs (Intel Xeon).", "Together these used 15 vCPU-minutes."]}}